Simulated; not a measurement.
{"formula": "CoTe2", "space_group": "P-3m1", "property": "orbital make-up of the electronic states", "method": {"name": "r²SCAN+rVV10, with Löwdin's projections of the states", "program": "our DFT code", "known_error": "In our tests on 61 crystals, our DFT code and VASP agreed within 0.05 eV on a centre and 1 point on a share nine times in ten, but another choice of orbitals often changes a share by 10 to 60% of itself, and typically moves a centre by 0.1 eV, or by 0.3 for an early metal's d and 0.7 for a metal's p."}, "notes": ["Our DFT code projects the states on free atoms' orbitals, made orthogonal by Löwdin's method, and our own script averages over energy, so counts and shares are approximate.", "A shell's centre is the mean energy of the middle 80% of its filled states, over all its element's atoms, and its marks are the means around their 10% and 90% points. Its count includes its share of the bonds, so a formally empty shell has one too.", "Energies are from the Fermi level, and states are counted down to −12 eV, or −17 for Te 5s and Te 5p. A shell may have gaps between its marks, so its centre is a mean and needn't be a level. Weight in a distant band can pull a mark far out, and the centre too.", "Densities of states are of both spins, and are converged to about 5%, except beside narrow peaks and in dips. Those at the Fermi level are averaged over about 0.1 eV, so beside a steep edge they take in its tail.", "The rest of the states lies in shells that aren't named, such as most elements' outer s, or in no orbital, as between the atoms. Most metals' empty p shells aren't projected on, so their neighbours' counts and shares take in part of that weight.", "These states are calculated without spin–orbit coupling, which would split Te 5p.", "The remaining notes are on the crystal's structure and ground state.", "A real form can lie above another if it is made at high pressure or temperature. DFT can also misrank two forms, as r²SCAN puts rutile above anatase, and hcp Co above bcc."], "values": {"filled_shells": {"Co 3d": {"electrons_per_atom": 8.0, "centre_eV": -1.63, "lower_mark_eV": -3.5, "upper_mark_eV": -0.6}, "Te 5s": {"electrons_per_atom": 1.9, "centre_eV": -11.52, "lower_mark_eV": -13.0, "upper_mark_eV": -7.7}, "Te 5p": {"electrons_per_atom": 4.2, "centre_eV": -3.34, "lower_mark_eV": -5.8, "upper_mark_eV": -0.8}}, "states_at_the_fermi_level_per_eV_per_atom": 0.45, "mean_states_per_eV_per_atom_in_ranges_from_the_fermi_level": {"−1.5 to 0 eV": 1.37, "−0.3 to 0 eV": 0.53, "0 to 0.3 eV": 0.4, "0 to 1.5 eV": 0.42}, "shares_at_the_fermi_level_percent": {"Te 5p": 57, "Co 3d": 37, "Te 5s": 2, "the rest": 4}, "states_at_the_fermi_level_per_eV_per_atom_of_its_element": {"Co 3d": 0.5, "Te 5s": 0.012, "Te 5p": 0.38}}, "structure": {"cell": {"a": 3.748, "c": 5.542}, "sites": [["Co", "1a", 0, 0, 0], ["Te", "2d", "1/3", "2/3", 0.2382]], "relaxed_in": "r²SCAN+rVV10", "starting_structure": "a calculated one from the Materials Project"}, "ground_state": {"method": "r²SCAN+rVV10", "program": "our DFT code", "energy_above_hull_meV_per_atom": 21, "magnetic_order": "none"}, "notes_on_the_results": {"notes": ["Within 1.5 eV of the Fermi level the density of states, per eV and atom and averaged over about 0.1 eV, is highest (3.07) at −1.15 eV. It stays above half of that from −1.33 to −0.88 eV. Within 1.5 eV of the Fermi level it is lowest (0.21) at +0.75 eV.", "The remaining notes are on the crystal's structure and ground state.", "The crystal lies 21 meV per atom above another structure of this formula, a measured one (COD 1011357) in space group Pnnm."]}, "run_times": {"this_property": ["Our DFT code, r²SCAN+rVV10 single point with density of states (3 atoms, 847 k-points, 4,800-point k-mesh for the density of states): 22 s on 4 vCPUs (AMD EPYC)."]}}